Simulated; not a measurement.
{"formula": "BaMgSnTe3", "space_group": "P2_1/m", "property": "large polarons", "method": {"name": "r²SCAN+rVV10, by Fröhlich's model and Feynman's solution of it, from the band masses, the Born charges and the vibrations at Γ, with the response to a field in r²SCAN", "program": "dft", "known_error": "In our tests on six simple semiconductors and halides, the electrons' coupling lay within 20% of the value that follows from measurements in five (listed by Devreese, arXiv:cond-mat/0004497) and was half of it in CuCl (whose measured phonon we took from memory), and holes, edges of d or f bands and compounds of Pb, Bi or Po weren't tested."}, "notes": ["Spin–orbit coupling is left out. Where an edge is made of the levels of Sn or Te, other than s levels, it can change that carrier's mass severalfold, and the other values change with the mass.", "Masses are in electron masses, at the polar phonons' energy from each band edge, and α is the Fröhlich coupling. The model leaves out short-range forces, which can trap a carrier whatever its α.", "Here k is in the reciprocal vectors of the cell that is given.", "The remaining notes are on the crystal's structure and ground state.", "The gap in r²SCAN+rVV10 is typically 20 to 30% too narrow, by our tests."], "caution": "Some of these results are doubtful; see the notes after them.", "values": {"electron_frohlich_coupling": 1.84, "electron_polaron_binding_meV": 32, "electron_polaron_mass_m_e": 0.89, "hole_frohlich_coupling": null, "hole_polaron_binding_meV": null, "hole_polaron_mass_m_e": null, "mean_longitudinal_polar_phonon_meV": 17}, "structure": {"cell": {"a": 9.555, "b": 4.581, "c": 10.359, "beta": 103.34}, "sites": [["Ba", "2e", 0.1855, 0.25, 0.2197], ["Mg", "2e", 0.0991, 0.25, 0.6083], ["Sn", "2e", 0.6568, 0.25, 0.1266], ["Te", "2e", 0.1034, 0.25, 0.8738], ["Te", "2e", 0.5611, 0.25, 0.8348], ["Te", "2e", 0.7939, 0.25, 0.4957]], "relaxed_in": "r²SCAN+rVV10", "starting_structure": "a calculated one from the Alexandria database"}, "ground_state": {"method": "r²SCAN+rVV10", "program": "dft", "energy_above_hull_meV_per_atom": 62, "magnetic_order": "none"}, "notes_on_the_results": {"notes": ["ε∞ is 7.75 and ε₀ is 20.1, and 1/ε∞ − 1/ε₀, as a mean over directions, is 0.0772. The longitudinal polar modes that screen most lie between 11 and 28 meV.", "Electrons, at a point near k = (0.01, 0, −0.12): the conductivity mass is 0.55, and α uses ⟨√m⟩² = 0.69. Summed over the polar modes, α is 1.84, and with a mean phonon of 17 meV the length √(ħ/2mω) is 18.2 Å. The polaron is bound by 31.6 meV, and its mass is 0.89. With the band's anisotropy, the coupling is taken to add to the polaron's mass as α = 2.40 would in a round band. By direction and band, the masses run from about 0.27 to 3.0 or more, so one mass stands for them only roughly. Another valley at the zone-boundary point k = (0.5, 0, −0.5), 0.08 eV further from the gap, is left out.", "Holes, at the zone-boundary point k = (0.5, 0, 0): the conductivity mass is 0.43, and α uses ⟨√m⟩² = 0.53. Summed over the polar modes, α is 1.62, and with a mean phonon of 17 meV the length √(ħ/2mω) is 20.7 Å. The polaron is bound by 27.7 meV, and its mass is 0.65. With the band's anisotropy, the coupling is taken to add to the polaron's mass as α = 2.11 would in a round band. By direction and band, the masses run from about 0.28 to 3.4 or more, so one mass stands for them only roughly. None of these numbers for the holes counts as a value, since in r²SCAN+rVV10 another valley at a point near k = (0.01, 0.2, 0.22), or a flat stretch of the band, lies within 0.05 eV of their edge, and the model leaves that out."]}, "run_times": {"this_property": ["r²SCAN+rVV10 finite-difference Γ-point phonons with their ground state (12 atoms, 36 k-points): 2.9 min on 16 vCPUs (Intel Xeon).", "r²SCAN DFPT permittivity and Born charges with their ground state (12 atoms, 36 k-points, further k-points of its own for the field's response): 1.9 min on 16 vCPUs (Intel Xeon).", "r²SCAN+rVV10 single point with band energies, 3 runs (12 atoms, 24 k-points): from 12 s (bands at 34 k-points) to 21 s (bands at 105 k-points) on 16 vCPUs, summing to 49 s.", "r²SCAN+rVV10 single point with band energies, 3 runs (12 atoms, 24 k-points): from 21 s (bands at 5 k-points) to 31 s (bands at 19 k-points) on 4 vCPUs (Intel Xeon), summing to 74 s.", "Together these used 95 vCPU-minutes."]}}